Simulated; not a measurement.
{"material": "amorphous Ge₂₆P₁₄Si₇Te₅₃", "nominal_atomic_percent": {"Ge": 26.0, "P": 14.0, "Si": 7.0, "Te": 53.0}, "how_its_cells_were_made": "A learned potential (a NEP) cooled 6 melts of about 100 atoms (starting temperature 1200 K) at 0.7 K/ps, under 0.3 GPa, and another, PET-MAD, annealed them. VASP, in r²SCAN+rVV10 without spin, then relaxed each glass's atoms and volume at 0 K. The melts were cooled under a load, which was chosen to bring six trial glasses near their measured densities. So fast a quench leaves more disorder than a real glass has, and the composition may really crystallise or unmix.", "cell": "Number 1 of 6. One cell's values scatter about the glass's.", "atoms_in_the_cell": {"Ge": 26, "P": 14, "Si": 7, "Te": 53}, "structure": {"method": "A learned potential's quench, last relaxed in r²SCAN+rVV10 by our DFT code.", "cubic_cell_side_angstrom": 14.617, "positions_angstrom": {"Ge": [[11.58, 6.87, 1.76], [14.16, 5.56, 3.82], [5.89, 1.28, 1.86], [0.47, 11.66, 3.75], [3.31, 12.68, 1.86], [12.0, 13.88, 0.87], [13.13, 2.8, 7.14], [14.55, 8.9, 0.33], [9.64, 7.06, 8.0], [2.42, 10.02, 5.98], [4.96, 3.74, 5.58], [1.71, 2.53, 5.67], [2.05, 13.45, 12.17], [10.22, 11.9, 9.38], [6.63, 7.61, 5.2], [1.61, 13.27, 7.32], [14.25, 4.84, 14.25], [3.18, 2.99, 12.58], [7.61, 12.4, 1.57], [10.0, 0.57, 6.66], [11.86, 6.91, 6.83], [2.81, 6.74, 13.19], [9.21, 7.85, 2.06], [0.87, 6.48, 5.93], [8.42, 0.63, 13.37], [6.76, 5.02, 2.38]], "P": [[3.25, 4.95, 4.47], [1.6, 4.48, 7.0], [8.66, 6.65, 0.0], [14.29, 0.64, 10.93], [14.1, 2.76, 11.57], [13.2, 7.67, 3.24], [13.08, 10.96, 2.65], [4.73, 12.83, 10.97], [0.81, 2.95, 13.33], [14.35, 14.1, 12.77], [8.04, 13.04, 12.57], [14.55, 4.19, 8.34], [5.89, 10.7, 13.94], [8.33, 4.47, 0.27]], "Si": [[6.51, 4.2, 13.52], [6.95, 7.53, 13.52], [0.59, 0.89, 14.33], [3.78, 11.42, 9.42], [6.97, 13.23, 10.56], [1.05, 3.23, 9.99], [4.58, 10.87, 12.14]], "Te": [[12.21, 4.35, 1.26], [11.81, 9.81, 9.42], [10.58, 10.31, 1.18], [11.21, 4.47, 9.65], [2.13, 0.93, 9.96], [1.28, 6.35, 0.96], [10.21, 7.84, 10.45], [0.68, 8.5, 12.31], [4.52, 9.15, 10.28], [10.44, 1.38, 4.34], [14.08, 7.52, 7.98], [8.61, 6.07, 4.04], [7.1, 9.58, 2.81], [10.7, 1.59, 12.59], [4.17, 11.89, 6.93], [6.21, 1.82, 12.67], [4.28, 4.47, 0.08], [14.26, 0.96, 5.69], [11.35, 1.82, 8.83], [1.29, 11.75, 9.7], [11.56, 8.65, 4.88], [11.44, 13.07, 7.34], [5.93, 5.55, 7.19], [7.94, 9.71, 12.87], [10.42, 12.67, 11.93], [6.84, 2.84, 3.98], [11.99, 8.32, 14.17], [7.09, 0.98, 9.54], [13.8, 1.15, 1.72], [2.41, 2.97, 3.16], [9.14, 11.44, 3.62], [3.94, 1.63, 6.79], [12.03, 4.61, 5.47], [4.56, 6.54, 3.19], [3.04, 7.77, 6.99], [2.37, 10.99, 13.38], [2.41, 9.84, 3.41], [13.71, 6.06, 12.0], [0.03, 11.12, 6.37], [1.97, 13.81, 3.89], [4.83, 8.47, 0.05], [6.49, 5.93, 11.64], [8.59, 0.6, 1.35], [5.62, 13.5, 3.14], [2.81, 4.91, 10.64], [13.91, 11.9, 0.47], [3.05, 0.26, 0.01], [11.88, 13.05, 3.52], [7.45, 0.31, 6.88], [8.56, 4.69, 8.24], [9.82, 4.2, 12.69], [8.48, 8.98, 6.79], [7.71, 11.37, 9.04]]}}, "density": {"method": "The volume that VASP's r²SCAN+rVV10 gave after the learned potential's quench.", "known_error": "It was about 4% under the measured density in 32 chalcogenide glasses and films.", "g_per_cm3": 4.93}, "thermal_conductivity": {"method": "Calculated by the harmonic theory of Allen and Feldman, in r²SCAN+rVV10 without spin, by our plane-wave PAW DFT code. That relaxed the cell's atoms again at its volume, to 0.003 eV/Å, and found its force constants by perturbation theory, at 300 eV and Γ. They were interpolated to 4×4×4 wavevectors, with the long-ranged forces of the Born charges. A mode's diffusivity sums its couplings to the others by the heat flux, and we gave that sum's delta function a Gaussian's standard deviation of 0.37 meV, which is four spacings of the lower half of the modes. The modes have Bose–Einstein statistics, and the structure is frozen at every temperature. Anharmonicity, the long free paths of sound waves, any electrons' heat and a film's interfaces are left out.", "known_error": "It usually reads low, and it failed its check on changes. For about 35 chalcogenide glasses and films at room temperature, it gave a median of about 0.75 of the measured value, and 0.6 to 1.15 for eight in ten. Most bulk selenides read about 0.7, as did Ge₂Sb₂Te₅, the best-measured film, while one laboratory's films and two Te-rich glasses mostly read high. It followed the changes among bulk Ge–Ga–Se glasses, but among like tellurides it did worse than assuming none. Other temperatures are unchecked, and many such glasses soften or crystallise below 600 K.", "at_300_k_w_per_m_k": 0.139, "along_x_y_and_z_at_300_k_w_per_m_k": [0.139, 0.155, 0.124], "by_temperature_w_per_m_k": {"100 K": 0.129, "150 K": 0.135, "200 K": 0.138, "250 K": 0.139, "300 K": 0.139, "400 K": 0.14, "500 K": 0.14, "600 K": 0.141}}, "dielectric_response": {"method": "Perturbation theory in r²SCAN+rVV10 by our DFT code, on one shifted k-point, with the ions' part from the harmonic modes at Γ. One soft mode can dominate that part in a cell.", "known_error": "These weren't checked against measurements, and defect levels in a quenched cell's gap can inflate them. In 99 chalcogenide cells the electronic constant was a median 6% above that of a method in VASP, and the static one 9%. In this cell, the program warned that the k-points may be too few for this response.", "electronic_dielectric_constant": 16.0, "static_dielectric_constant": 28.1, "mean_born_charges_e": {"Ge": 2.28, "P": -0.53, "Si": 2.08, "Te": -1.25}}, "run_times": ["r²SCAN+rVV10 relaxation, perturbation theory with a field and Allen–Feldman sums in our DFT code (100 atoms): 904 s on 16 vCPUs (AMD EPYC)."]}